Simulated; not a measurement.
{"formula": "Mg6PtAu12", "space_group": "R-3", "property": "orbital make-up of the electronic states", "method": {"name": "r²SCAN, with Löwdin's projections of the states", "program": "our DFT code", "known_error": "In our tests on 61 crystals, our DFT code and VASP agreed within 0.05 eV on a centre and 1 point on a share nine times in ten, but another choice of orbitals often changes a share by 10 to 60% of itself, and typically moves a centre by 0.1 eV, or by 0.3 for an early metal's d and 0.7 for a metal's p."}, "notes": ["Our DFT code projects the states on free atoms' orbitals, made orthogonal by Löwdin's method, and our own script averages over energy, so counts and shares are approximate.", "A shell's centre is the mean energy of the middle 80% of its filled states, over all its element's atoms, and its marks are the means around their 10% and 90% points. Its count includes its share of the bonds, so a formally empty shell has one too.", "Energies are from the Fermi level, and states are counted down to −12 eV. A shell may have gaps between its marks, so its centre is a mean and needn't be a level. Weight in a distant band can pull a mark far out, and the centre too.", "Densities of states are of both spins, and are converged to about 5%, except beside narrow peaks and in dips. Those at the Fermi level are averaged over about 0.1 eV, so beside a steep edge they take in its tail.", "These states are calculated without spin–orbit coupling, which would split Au 5d and Pt 5d."], "caution": "Some of these results are doubtful; see the notes after them.", "structure": {"cell": {"a": 9.95, "c": 11.833}, "sites": [["Mg", "18f", 0.0237, 0.4289, 0.7108], ["Pt", "3a", 0, 0, 0], ["Au", "18f", 0.0328, 0.1848, 0.8158], ["Au", "18f", 0.0534, 0.8438, 0.41]], "relaxed_in": "r²SCAN", "starting_structure": "a calculated one from the Alexandria database"}, "values": {"filled_shells": {"Pt 5d": {"electrons_per_atom": 9.3, "centre_eV": -3.39, "lower_mark_eV": -5.9, "upper_mark_eV": -1.7}, "Au 5d": {"electrons_per_atom": 9.8, "centre_eV": -4.59, "lower_mark_eV": -6.1, "upper_mark_eV": -2.9}}, "states_at_the_fermi_level_per_eV_per_atom": 0.27, "mean_states_per_eV_per_atom_in_ranges_from_the_fermi_level": {"−1.5 to 0 eV": 0.28, "−0.3 to 0 eV": 0.24, "0 to 0.3 eV": 0.31, "0 to 1.5 eV": 0.27}, "shares_at_the_fermi_level_percent": {"Au 5d": 14, "Pt 5d": 5, "the rest": 81}, "states_at_the_fermi_level_per_eV_per_atom_of_its_element": {"Pt 5d": 0.25, "Au 5d": 0.061}}, "ground_state": {"method": "r²SCAN", "program": "our DFT code", "energy_above_hull_meV_per_atom": 60, "magnetic_order": "none"}, "notes_on_the_results": {"notes": ["Within 1.5 eV of the Fermi level the density of states, per eV and atom and averaged over about 0.1 eV, is highest (0.34) at −1.00 eV. Within 1.5 eV of the Fermi level it is lowest (0.19) at the lower end of that range.", "The rest of the states lies in shells that aren't named, such as most elements' outer s, or in no orbital, as between the atoms. At the Fermi level it is so large that the named shells are a poor description. Most metals' empty p shells aren't projected on, so their neighbours' counts and shares take in part of that weight."]}, "run_times": {"this_property": ["Our DFT code, r²SCAN single point with density of states (19 atoms, 5×5×5 k-mesh, 10×10×10 k-mesh for the density of states): 1.7 min on 16 vCPUs (Intel Xeon)."]}}